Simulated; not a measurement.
{"property": "hyperfine couplings of a paramagnetic defect, as ESR and ENDOR would see them", "host": "crystalline InGaZnO₄, with Ga and Zn ordered in rows", "formula": "InGaZnO4", "defect": "a vacancy of In", "symbol": "v_In", "charge": -1, "spin_S": "1", "lies_on": "site 2 of In's 2 kinds (6 O at a mean 2.19 Å in the crystal)", "method": "Every coupling is calculated by DFT, and not measured, in the plane-wave PAW program VASP 6.6.1 (a patched build), with the tensors as in Szász, Hornos, Marsman and Gali (Phys. Rev. B 88, 075202). Each is under its method's name: the screened hybrid HSE06; DD-PBE0, an unscreened hybrid with a share of 1/ε∞ = 0.247 of exact exchange (with ε∞ from r²SCAN in our DFT code); the meta-GGA r²SCAN; or the GGA PBEsol. With less exact exchange a trapped carrier tends to spread further. The cell has 168 sites, on r²SCAN's lattice from our DFT code, with the Γ point alone, a cutoff of 405 eV and the PAW files Ga_d_GW, In_d, O and Zn_GW. The starting structure and the spin came from an earlier search over sites, shapes and spins, in r²SCAN and HSE06 in our DFT code. HSE06 relaxed it at that spin, aiming at forces under 0.05 eV/Å. Each method was then made self-consistent at that one structure and spin, from HSE06's orbitals. The contact term includes VASP's perturbative term for the core's polarisation at O, which VASP finds with a GGA's potential in every method. It leaves out the frozen core's polarisation at Ga, In and Zn. No zero-field splitting is given, since this method can't give one for spins on heavier atoms or on separate anions. The calculation is scalar-relativistic, with no spin–orbit coupling, and so has no g shift and no orbital term. It has no vibrations either. Nuclear spins, moments and abundances are from EasySpin's table, after Stone (IAEA INDC(NDS)-0658 and 0650). For Zn the quadrupole moment is from Stone's later table (INDC(NDS)-0833).", "lab_check": "For nuclei other than transition-metal guests' own, the method passed its check against 73 measured couplings of 45 centres: HSE06's median error in a coupling's size was 7%, with 65 within 30%. DD-PBE0's was 7%, r²SCAN's 10% and PBEsol's 19%. HSE06's median error in 16 measured quadrupole couplings' sizes was 8%, and 58 of 71 centres had the point group of their source's model. Signs weren't checked, and many of the measured values were read from abstracts or from others' tables. Another 8 measured centres have no finished calculation.", "known_error": "In tests in HSE06 on a few centres, the largest coupling of the atom with the most spin changed by up to 7% in a cell twice as large (5 centres, in SiC, AlN, Si₃N₄ and HfO₂), by up to 3% with a higher cutoff and finer grids (9 centres), and by under 1% when relaxed further (10). In the first two of those tests, weaker couplings changed by up to 11% and 6%. All of those were at the Γ point. For five more centres in smaller cells of InGaZnO₄, In₂O₃ and ZnO, three of them at a mean-value point, the higher cutoff and finer grids changed none by over 4%. In narrower gaps the spin reaches further, and the errors are larger: for Se⁺ in Si, in PBEsol, 512 sites on a mesh changed the nearest Si's coupling by about 20%, and a weaker one by over a factor of two. Each PAW file was tested on a few small radicals or free ions, against all-electron X2C in PySCF in the same functional, with the coupling's operator by our own code. Each isotope below has VASP's error in a for the worst test with s-like spin, and for the worst with pure p or d spin, whose a comes from polarisation alone, where there was such a test. Those errors are percentages of the all-electron HSE06 value, and a positive one lies on the side away from zero. With p or d spin, much of r²SCAN's and PBEsol's difference from HSE06 in a is this error in the core's treatment, so b and the atoms' spins compare the functionals more fairly. The field gradients weren't tested in that way. Quadrupole couplings of B, Zn, Ga, Ge and In may be somewhat off. Searching 61 defects again, with three times the random moves, found a lower state at 7 of their 183 stable charges (4%).", "definitions": "Couplings are for H = S·A·I, with the state's whole spin S, and include the sign of the isotope's magnetic moment. The isotropic part a is the contact term. The axial part b is half of the dipolar principal value of largest size, so an axial tensor has a + 2b along its axis and a − b across it. At g = 2, 28.0 MHz splits a line by 1 mT. Vzz is the electric field gradient's principal value of largest size, and η is |Vxx − Vyy|/|Vzz|. In the methods other than HSE06, b and Vzz are from the principal values whose axes lie nearest to HSE06's. An atom's spin is the net spin, in electrons, of all the space that is nearer to it than to any other atom, so a vacancy's is shared among its neighbours. The parts by angular momentum are those within its PAW sphere, which misses much of a diffuse orbital and can take in some of a neighbour's. Places are in Å from the defect's middle. They and the axes are in the Cartesian frame of the primitive cell below. A small v is a vacancy.", "notes": ["In the search this charge was never the lowest, at any Fermi level in the gap, so it would be seen only out of equilibrium, as after light or irradiation."], "structure_in_HSE06": {"in_words": "A 6-fold site of In is empty.", "atoms_as_element_x_y_z_spin": ["O 1.80 1.04 1.14 0.93", "O -1.80 -1.04 -1.14 0.93", "O 0.03 2.10 -1.18 0.01", "O -0.03 -2.10 1.18 0.01", "O -1.84 1.03 1.20 0.01", "O 1.84 -1.03 -1.20 0.01"]}, "spin_on_all_atoms_by_element": {"HSE06": {"Ga": 0.0, "In": -0.02, "O": 2.01, "Zn": 0.01}, "DD-PBE0": {"Ga": 0.0, "In": -0.02, "O": 2.01, "Zn": 0.01}, "r²SCAN": {"Ga": -0.01, "In": -0.02, "O": 1.98, "Zn": 0.05}, "PBEsol": {"Ga": -0.01, "In": -0.02, "O": 1.9, "Zn": 0.13}}, "isotopes": {"¹⁷O": {"I": "5/2", "γ/2π_MHz/T": -5.774, "Q_barn": -0.0256, "natural_abundance_percent": 0.038, "tests_on_radicals": {"with s-like spin": {"all_electron_a_in_HSE06_MHz": -275, "VASP's_error_percent": {"HSE06": 3, "r²SCAN": 15, "PBEsol": 6}}, "with pure p spin": {"all_electron_a_in_HSE06_MHz": -58.8, "VASP's_error_percent": {"HSE06": 5, "r²SCAN": 69, "PBEsol": 19}}, "VASP's_error_in_b_in_HSE06_percent": 2}}, "¹¹⁵In": {"I": "9/2", "γ/2π_MHz/T": 9.386, "Q_barn": 0.77, "natural_abundance_percent": 95.71, "tests_on_radicals": {"with s-like spin": {"all_electron_a_in_HSE06_MHz": 3007, "VASP's_error_percent": {"HSE06": -3, "r²SCAN": 0, "PBEsol": 1}}, "with pure p spin": {"all_electron_a_in_HSE06_MHz": -489, "VASP's_error_percent": {"HSE06": -3, "r²SCAN": 2, "PBEsol": -2}}, "VASP's_error_in_b_in_HSE06_percent": 0}}, "⁶⁷Zn": {"I": "5/2", "γ/2π_MHz/T": 2.669, "Q_barn": 0.122, "natural_abundance_percent": 4.1, "tests_on_radicals": {"with s-like spin": {"all_electron_a_in_HSE06_MHz": 577, "VASP's_error_percent": {"HSE06": -2, "r²SCAN": -1, "PBEsol": 0}}, "VASP's_error_in_b_in_HSE06_percent": 3}}, "⁶⁹Ga": {"I": "3/2", "γ/2π_MHz/T": 10.248, "Q_barn": 0.171, "natural_abundance_percent": 60.108, "tests_on_radicals": {"with s-like spin": {"all_electron_a_in_HSE06_MHz": 1783, "VASP's_error_percent": {"HSE06": -1, "r²SCAN": -3, "PBEsol": 0}}, "with pure p spin": {"all_electron_a_in_HSE06_MHz": -310, "VASP's_error_percent": {"HSE06": 22, "r²SCAN": 31, "PBEsol": 5}}, "VASP's_error_in_b_in_HSE06_percent": -2}}}, "about_the_shells": "No symmetry was imposed on the runs. The approximate point group has those of the crystal's operations that keep the nearby atoms within 0.07 Å (0.2 Å in a flexible network, if its bonds match), and the main spins and their couplings within 15%, in HSE06 or on a mesh if one was run. Spins and tensors are averaged over it, since the supercell and its k-point often have less symmetry than the defect. Where they split like nuclei by more than that, the group found is too low. A shell is the nuclei of one element that lie about as far from the defect's middle and whose principal values match within about 5% of the largest, by symmetry or by chance. Its values are their mean, and its place, neighbours and axis are those of one of them. Only the defect's own atoms, those with the most spin and the most strongly coupled are given, and none that lies nearly as close to the defect's image in the next cell. The values are for one frozen structure, whose spin can be gathered on fewer atoms than ESR finds. A real centre that hops or tunnels between like distortions shows their average, and one on another of the host's sites may differ.", "approximate_point_group": "C2h", "shells": [{"nucleus": "¹⁷O", "count": 2, "role": "the one with the most spin in HSE06", "place_Å": "1.80 1.04 1.14", "neighbours": "1 Zn at 2.02 Å and 2 In at 2.23 Å", "spin_on_each_atom": {"HSE06": 0.926, "DD-PBE0": 0.927, "r²SCAN": 0.805, "PBEsol": 0.581}, "spin_in_its_sphere_in_HSE06": {"s": 0.013, "p": 0.724}, "isotropic_a_MHz": {"HSE06": -25.3, "DD-PBE0": -25.3, "r²SCAN": -47.2, "PBEsol": -10.4}, "core's_part_of_a_in_HSE06_MHz": 57.2, "axial_b_MHz": {"HSE06": -66.5, "DD-PBE0": -66.6, "r²SCAN": -58.8, "PBEsol": -41.4}, "principal_values_in_HSE06_MHz": [-158, 41.5, 41.0], "axis_of_b_in_HSE06": "0.80 0.46 0.37", "quadrupole_coupling_eQVzz/h_MHz": {"HSE06": -14.6, "DD-PBE0": -14.6, "r²SCAN": -12.4, "PBEsol": -8.19}, "η_in_HSE06": 0.02}, {"nucleus": "¹¹⁵In", "count": 4, "place_Å": "3.32 -0.03 -0.10", "from_the_nearest_atom_with_the_most_spin_Å": 2.23, "neighbours": "6 O at 2.09 to 2.26 Å", "spin_on_each_atom": {"HSE06": -0.005, "DD-PBE0": -0.005, "r²SCAN": -0.006, "PBEsol": -0.004}, "spin_in_its_sphere_in_HSE06": {"s": -0.003, "p": -0.005}, "isotropic_a_MHz": {"HSE06": -39.5, "DD-PBE0": -38.8, "r²SCAN": -41.5, "PBEsol": -45.4}, "axial_b_MHz": {"HSE06": -1.08, "DD-PBE0": -1.07, "r²SCAN": -1.22, "PBEsol": -0.8}, "principal_values_in_HSE06_MHz": [-41.7, -38.7, -38.3], "axis_of_b_in_HSE06": "0.64 -0.43 -0.63", "quadrupole_coupling_eQVzz/h_MHz": {"HSE06": 158, "DD-PBE0": 158, "r²SCAN": 143, "PBEsol": 137}, "η_in_HSE06": 0.53}, {"nucleus": "⁶⁷Zn", "count": 2, "place_Å": "1.62 0.94 3.15", "from_the_nearest_atom_with_the_most_spin_Å": 2.02, "neighbours": "5 O at 1.96 to 2.21 Å", "spin_on_each_atom": {"HSE06": 0.006, "DD-PBE0": 0.007, "r²SCAN": 0.023, "PBEsol": 0.046}, "spin_in_its_sphere_in_HSE06": {"s": -0.004, "p": -0.004, "d": 0.014}, "isotropic_a_MHz": {"HSE06": -8.65, "DD-PBE0": -8.59, "r²SCAN": -12.8, "PBEsol": -12.4}, "axial_b_MHz": {"HSE06": 0.96, "DD-PBE0": 0.96, "r²SCAN": 1.94, "PBEsol": 3.22}, "principal_values_in_HSE06_MHz": [-9.7, -9.51, -6.73], "axis_of_b_in_HSE06": "-0.48 -0.28 0.83", "quadrupole_coupling_eQVzz/h_MHz": {"HSE06": -6.33, "DD-PBE0": -6.33, "r²SCAN": -8.73, "PBEsol": -10.5}, "η_in_HSE06": 0.54}, {"nucleus": "¹¹⁵In", "count": 2, "place_Å": "-1.60 2.77 0.00", "from_the_nearest_atom_with_the_most_spin_Å": 3.98, "neighbours": "6 O at 2.12 to 2.28 Å", "spin_on_each_atom": {"HSE06": 0.0, "DD-PBE0": 0.0, "r²SCAN": -0.001, "PBEsol": -0.001}, "isotropic_a_MHz": {"HSE06": -2.95, "DD-PBE0": -2.87, "r²SCAN": -8.38, "PBEsol": -13.1}, "axial_b_MHz": {"HSE06": -0.13, "DD-PBE0": -0.13, "r²SCAN": -0.1, "PBEsol": 0.04}, "principal_values_in_HSE06_MHz": [-3.22, -2.89, -2.75], "axis_of_b_in_HSE06": "-0.53 -0.31 0.79", "quadrupole_coupling_eQVzz/h_MHz": {"HSE06": -135, "DD-PBE0": -135, "r²SCAN": -129, "PBEsol": -133}, "η_in_HSE06": 0.46}, {"nucleus": "⁶⁹Ga", "count": 4, "place_Å": "-0.03 -1.93 3.03", "from_the_nearest_atom_with_the_most_spin_Å": 3.97, "neighbours": "5 O at 1.86 to 2.21 Å", "spin_on_each_atom": {"HSE06": 0.0, "DD-PBE0": 0.0, "r²SCAN": 0.0, "PBEsol": 0.0}, "isotropic_a_MHz": {"HSE06": -1.84, "DD-PBE0": -1.8, "r²SCAN": -4.34, "PBEsol": -6.07}, "axial_b_MHz": {"HSE06": 0.15, "DD-PBE0": 0.15, "r²SCAN": 0.18, "PBEsol": 0.2}, "principal_values_in_HSE06_MHz": [-2.11, -1.89, -1.53], "axis_of_b_in_HSE06": "-0.15 -0.51 0.85", "quadrupole_coupling_eQVzz/h_MHz": {"HSE06": -9.82, "DD-PBE0": -9.83, "r²SCAN": -9.58, "PBEsol": -10.5}, "η_in_HSE06": 0.36}, {"nucleus": "⁶⁹Ga", "count": 4, "place_Å": "-3.31 -3.81 -3.07", "from_the_nearest_atom_with_the_most_spin_Å": 3.7, "neighbours": "5 O at 1.87 to 2.17 Å", "spin_on_each_atom": {"HSE06": -0.001, "DD-PBE0": -0.001, "r²SCAN": -0.001, "PBEsol": -0.001}, "isotropic_a_MHz": {"HSE06": -1.46, "DD-PBE0": -1.45, "r²SCAN": -3.39, "PBEsol": -4.59}, "axial_b_MHz": {"HSE06": 0.2, "DD-PBE0": 0.2, "r²SCAN": 0.17, "PBEsol": 0.13}, "principal_values_in_HSE06_MHz": [-1.69, -1.64, -1.06], "axis_of_b_in_HSE06": "0.33 0.77 0.54", "quadrupole_coupling_eQVzz/h_MHz": {"HSE06": 10.4, "DD-PBE0": 10.4, "r²SCAN": 9.56, "PBEsol": 8.39}, "η_in_HSE06": 0.16}, {"nucleus": "⁶⁹Ga", "count": 4, "place_Å": "3.36 0.03 5.57", "from_the_nearest_atom_with_the_most_spin_Å": 4.8, "neighbours": "5 O at 1.87 to 2.17 Å", "spin_on_each_atom": {"HSE06": 0.0, "DD-PBE0": 0.0, "r²SCAN": 0.0, "PBEsol": 0.0}, "isotropic_a_MHz": {"HSE06": -1.5, "DD-PBE0": -1.47, "r²SCAN": -3.76, "PBEsol": -5.26}, "axial_b_MHz": {"HSE06": 0.11, "DD-PBE0": 0.11, "r²SCAN": 0.15, "PBEsol": 0.21}, "principal_values_in_HSE06_MHz": [-1.64, -1.59, -1.28], "axis_of_b_in_HSE06": "0.40 -0.24 0.89", "quadrupole_coupling_eQVzz/h_MHz": {"HSE06": 8.51, "DD-PBE0": 8.52, "r²SCAN": 8.1, "PBEsol": 7.36}, "η_in_HSE06": 0.67}, {"nucleus": "¹¹⁵In", "count": 2, "place_Å": "-4.97 -2.87 -0.02", "from_the_nearest_atom_with_the_most_spin_Å": 3.82, "neighbours": "6 O at 2.15 to 2.21 Å", "spin_on_each_atom": {"HSE06": 0.0, "DD-PBE0": 0.0, "r²SCAN": 0.0, "PBEsol": 0.0}, "isotropic_a_MHz": {"HSE06": -1.17, "DD-PBE0": -1.15, "r²SCAN": -0.79, "PBEsol": -0.67}, "axial_b_MHz": {"HSE06": 0.2, "DD-PBE0": 0.2, "r²SCAN": 0.2, "PBEsol": 0.15}, "principal_values_in_HSE06_MHz": [-1.4, -1.34, -0.76], "axis_of_b_in_HSE06": "0.84 0.48 -0.25", "quadrupole_coupling_eQVzz/h_MHz": {"HSE06": 148, "DD-PBE0": 148, "r²SCAN": 140, "PBEsol": 142}, "η_in_HSE06": 0.76}], "agreement_between_methods": {"about": "Each is against HSE06. The overlap is 1 − Σ|s − s′|/Σ(|s| + |s′|) over all atoms, and is 1 where their spins are the same. The counts and the mean are over the shells above that have a principal value of 5 MHz or more in HSE06, and the mean is of the changes' sizes, in the principal value whose axis lies nearest to that of HSE06's largest. DD-PBE0 has nearly HSE06's share of exact exchange in this host, so their agreement is little test.", "DD-PBE0": {"overlap_of_the_atoms'_spins": 1.0, "shells_with_the_same_sign_of_a": "3 of 3", "same_strongest_shell": true, "mean_change_in_the_largest_principal_value_percent": 1}, "r²SCAN": {"overlap_of_the_atoms'_spins": 0.87, "shells_with_the_same_sign_of_a": "3 of 3", "same_strongest_shell": true, "mean_change_in_the_largest_principal_value_percent": 23}, "PBEsol": {"overlap_of_the_atoms'_spins": 0.66, "shells_with_the_same_sign_of_a": "3 of 3", "same_strongest_shell": true, "mean_change_in_the_largest_principal_value_percent": 42}}, "host_crystal": {"space_group": "P2/m", "primitive_cell_Å": ["6.6346 0.0248 0.0275", "-1.6479 2.8543 0.0000", "1.6985 0.9806 8.6074"], "supercell_matrix": [[-2, -3, 1], [0, 3, -1], [-1, -3, -1]], "nearest_image_Å": 13.2}, "run_times": ["a rough start in PBEsol or PBEsol+U, an HSE06 relaxation, and the couplings in HSE06 and then in the three other methods, in VASP (167 atoms): 6,765 s on 32 vCPUs (Intel Xeon)."]}